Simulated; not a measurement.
{"property": "adsorption energy", "adsorbate": "BF3", "adsorbate_name": "boron trifluoride", "adsorbate_formula": "BF3", "surface": "bare β-Ga₂O₃(010)", "series": ["Adsorption of the compounds MF3 on bare β-Ga₂O₃(010), changing the central atom M", "Adsorption of BF3 on bare oxides, changing the oxide", "Adsorption of BF3 on β-Ga₂O₃(010), changing how the surface is ended"], "definition": "The energy of the slab with one adsorbate, less those of the relaxed clean slab and the free adsorbate, so that a negative one means binding. It has no zero-point, thermal or spin–orbit term.", "method": "Plane-wave PAW DFT, with a dipole correction and Gaussian smearing of 0.01 eV, extrapolated to none. r²SCAN+rVV10 relaxed the slabs at a cutoff of 570 eV with the Γ point. rev-vdW-DF2, RPBE-D3, HSE06-D3 and ωB97M-V are self-consistent single points on those structures, at 510 eV (570 for ωB97M-V). D3 is the dftd3 library's, with zero damping for RPBE and Becke–Johnson damping for HSE06. The free adsorbate is in a box, at Γ. The DFT code's cutoffs are the middle of a smooth edge, and its single points have its search for lower electronic states. The slab's runs have no spin, and that with the adsorbate was tested for a magnetic state.", "slab": "The slab was cut from the bulk crystal, with 6 planes, of which the lowest 2 are held. Its back is bare and relaxed. Its cell has 48 Ga and 72 O, and one adsorbate on one side, which is 0.73 per nm².", "search": "The learned potential PET-MAD with D3 and another learned potential proposed poses from 208 starts and 48 further moves. DFT took a few steps in 6 trials, and went on to relax 3. The search was for the whole molecule, and didn't look for its reactions, whose products may lie much lower. Starts were put in contact, so a barrier may lie between the gas and a structure here.", "known_errors": "Against 25 measured energies of small molecules on bare MgO, TiO₂ and ZnO, r²SCAN+rVV10 passed our check. It missed them by 0.12 eV on average (20% of their mean), always binding too strongly, and changes between like cases by 0.08 eV (23%). The other methods' errors in the energies were 9% in rev-vdW-DF2, 17% in RPBE-D3, 24% in HSE06-D3 and 19% in ωB97M-V. None of those adsorbates had B or F, so this case counts as unchecked. In 76 adsorptions of molecules on silicon and, less often, its oxide and nitride, mostly weak ones, the mean differences from our values corrected to CCSD(T) were 8% (0.05 eV) for r²SCAN+rVV10, 10% for rev-vdW-DF2, 12% for ωB97M-V, 15% for RPBE-D3 and 17% for HSE06-D3. In 70 random cases, two searches that were at least as thorough as this one differed by over 0.05 eV in five (by up to 1.2 eV, or about 50%), and in a sixth only one of them found a minimum with the molecule whole. So a lower structure is missed in a few per cent or more. In 25 cases, 1.3 to 2 times the area moved the energy by 0.02 eV on average (1%), and 0.19 at most. In 27 cases on nine crystalline faces, a slab half as thick again moved it by 0.01 eV on average (1%) and 0.08 at most, but on rutile TiO₂(110) the thickness moved it by up to 0.3 eV (12%).", "notes": ["The energies here count from a higher, metastable form."], "adsorption_energy_eV": {"r²SCAN+rVV10": -2.54, "rev-vdW-DF2": -2.06, "RPBE-D3": -1.72, "HSE06-D3": -2.38, "ωB97M-V": -2.53}, "agreement": "The 5 functionals agree on the sign. They span 0.82 eV, or 32% of r²SCAN+rVV10's value.", "log10_of_the_desorption_rate_per_s": {"about": "Only an estimate, which takes the binding energy for the barrier. Its prefactor of 1e16 per second is assumed, and could be off by two or three powers of ten. Each 0.1 eV of error in the energy is about another, and r²SCAN+rVV10 mostly binds too strongly, so the true rate is probably higher, and may lie outside the range. A reaction may come first.", "150 °C": {"r²SCAN+rVV10": -14, "range_over_the_functionals": [-14, -4]}, "300 °C": {"r²SCAN+rVV10": -6, "range_over_the_functionals": [-6, 1]}}, "in_r²SCAN+rVV10": {"geometry": {"about": "A bond here is a distance within 0.4 Å of the sum of two covalent radii, or 0.3 Å with H.", "binding": "Its B is bonded to 1 O of the surface; 2 of its F are each bonded to 1 Ga of the surface.", "bonds_to_the_surface": {"adsorbate B (which had bonds to 3 F) to surface O (which had bonds to 2 Ga)": {"ang": [1.44], "bond_index_ICOBI": [0.87]}, "adsorbate F (which had bonds to 1 B) to surface Ga (which had bonds to 3 O)": {"ang": [1.97, 2.0], "bond_index_ICOBI": [0.33, 0.31]}}, "height_of_its_lowest_F_over_the_outermost_O_ang": 1.23, "its_most_changed_bonds_free_and_adsorbed_ang": {"B–F": [[1.311, 1.522], [1.311, 1.462], [1.311, 1.33]]}, "angles_free_and_adsorbed_deg": {"at its bonded B": [[120.0, 120.0, 120.0], [104.0, 109.4, 110.4]]}, "largest_move_in_the_slab_but_for_H_ang": {"Ga": 0.28}, "shortest_distance_to_its_periodic_images_ang": 9.33}, "parts_of_the_energy_eV": {"straining_the_slab": 0.66, "straining_the_adsorbate": 2.69, "joining_the_two_in_those_shapes": -5.89}, "rVV10's_term_within_the_whole_eV": -0.24, "bader_charges_e": {"net_on_the_adsorbate's_atoms": 0.02, "at_its_closest_bonds_before_and_after": {"adsorbate B (which had bonds to 3 F)": [2.51, 2.5], "surface O (which had bonds to 2 Ga)": [-1.24, -1.47], "adsorbate F (which had bonds to 1 B)": [-0.84, -0.8], "surface Ga (which had bonds to 3 O)": [1.85, 1.96]}}, "dipole_of_the_free_adsorbate_debye": 0.0, "shift_of_the_vacuum_level_on_adsorption_eV": 0.28, "vibrations": {"about": "Harmonic and unscaled. The slab is fixed but for atoms bonded to the adsorbate (unless 6.5 or more times as heavy as their partner), so some modes are partly the slab's. The zero-point change is with all of it fixed. The adsorbed list has only modes with over 12% of their kinetic energy on the adsorbate. Modes against the surface are rough, and those under 100 cm⁻¹ aren't listed.", "free_per_cm": [1465, 1461, 886, 684, 477, 476], "adsorbed_per_cm": [1300, 976, 839, 729, 691, 560, 507, 442, 374, 350, 341, 316, 231, 209, 170, 142, 130, 125], "change_of_zero_point_energy_on_adsorption_eV": 0.03}, "other_relaxed_structures": [{"binding": "Its B is bonded to 1 O of the surface; 2 of its F are each bonded to 1 Ga of the surface. Within the slab 1 Ga–O bond opened and 2 Ga–O bonds formed.", "closest_bonds": ["adsorbate B (which had bonds to 3 F) to surface O (which had bonds to 3 Ga), 1.41 Å", "adsorbate F (which had bonds to 1 B) to surface Ga (which had bonds to 3 O), 1.92 Å"], "energy_from_the_same_zero_eV": -2.41}, {"binding": "Its B is bonded to 1 O of the surface; 1 of its F is bonded to 1 Ga of the surface.", "closest_bonds": ["adsorbate B (which had bonds to 3 F) to surface O (which had bonds to 2 Ga), 1.48 Å", "adsorbate F (which had bonds to 1 B) to surface Ga (which had bonds to 4 O), 2.16 Å"], "energy_from_the_same_zero_eV": -1.88}], "structure": {"about": "In Å, from the slab's nearest atom, with z along the outward normal.", "cell_ang": [[11.595, 0.0, 0.0], [-2.913, 11.854, 0.0], [0.0, 0.0, 25.0]], "adsorbate": ["B 0.27 -0.60 1.28", "F 1.20 -1.72 1.22", "F 0.60 0.20 2.29", "F -1.08 -1.25 1.55"], "nearest_atoms_of_the_slab": ["O 0.00 0.00 0.00", "Ga -1.74 -0.62 -0.20", "Ga 1.22 -3.14 -0.19", "O 1.33 -1.91 -1.57", "O 2.62 0.43 -0.04", "O -0.34 -3.92 -0.05", "Ga 1.20 0.01 -1.55", "O -3.17 0.42 -0.02", "O 2.74 -4.12 -0.05", "O -1.72 -1.83 -1.54", "Ga 4.17 -0.42 -0.33", "O -3.03 -4.17 -0.02"]}}, "orbital_levels_from_the_vacuum_eV": {"about": "A thin slab's edges differ from a thick crystal's, and may be those of either face. An empty level within 1.2 eV of the vacuum is left out.", "r²SCAN+rVV10": {"clean_slab_over_the_whole_zone": {"highest_filled": -6.41, "lowest_empty": -4.49}, "free_adsorbate": {"highest_filled": -10.54}, "with_the_adsorbate_on_the_mesh": {"highest_filled": -6.65, "lowest_empty": -4.72, "shares_of_those_on_the_adsorbate": [0.0, 0.01]}}, "HSE06": {"clean_slab_over_the_whole_zone": {"highest_filled": -7.19, "lowest_empty": -4.08}, "free_adsorbate": {"highest_filled": -11.84}, "with_the_adsorbate_on_the_mesh": {"highest_filled": -7.45, "lowest_empty": -4.34, "shares_of_those_on_the_adsorbate": [0.0, 0.01]}}}, "runs_below": "They are those on the slab with its adsorbate, and any that ran out of memory. The references' had like inputs, and are left out with their warnings. The first steps were stopped after six on purpose, which the DFT code can call a failure.", "run_times": ["relaxations with a learned potential, and not DFT (124 atoms): 14 s on one shared H100.", "search for poses with the learned potential PET-MAD-S 1.6.0 and D3 (124 atoms): 1,028 s on 16 vCPUs (AMD EPYC).", "r²SCAN+rVV10 first steps from several poses in the DFT code, 2 runs (124 atoms): 184 to 275 s each on 8 vCPUs (AMD EPYC, Intel Xeon).", "r²SCAN+rVV10 relaxation (124 atoms): 146 s on 8 vCPUs (Intel Xeon).", "r²SCAN+rVV10 forces at displaced structures, for vibrations, in the DFT code (124 atoms): 1,288 s on 8 vCPUs (AMD EPYC).", "r²SCAN+rVV10 single point, 3 runs (124 atoms): 116 to 346 s each on 8 vCPUs (AMD EPYC, Intel Xeon).", "rev-vdW-DF2 and RPBE single points (124 atoms): 35 s on 8 vCPUs (AMD EPYC).", "HSE06 single point (124 atoms): 334 s on 8 vCPUs (AMD EPYC).", "ωB97M-V single point (124 atoms): 1,241 s on 8 vCPUs (AMD EPYC)."]}